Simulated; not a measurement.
{"property": "hyperfine couplings of a paramagnetic defect, as ESR and ENDOR would see them", "host": "polar orthorhombic HfO₂", "formula": "HfO2", "defect": "C on a site of O next to a vacancy of O", "symbol": "C_O–v_O", "charge": 3, "spin_S": "1/2", "lies_on": "site 1 of O's 2 kinds (3 Hf at a mean 2.10 Å in the crystal) and site 2 of O's 2 kinds (4 Hf at a mean 2.18 Å in the crystal)", "method": "Every coupling is calculated by DFT, and not measured, in the plane-wave PAW program VASP 6.6.1 (a patched build), with the tensors as in Szász, Hornos, Marsman and Gali (Phys. Rev. B 88, 075202). Each is under its method's name: the screened hybrid HSE06; DD-PBE0, an unscreened hybrid with a share of 1/ε∞ = 0.212 of exact exchange (with ε∞ from r²SCAN in our DFT code); the meta-GGA r²SCAN; or the GGA PBEsol. With less exact exchange a trapped carrier tends to spread further. The cell has 144 sites, on r²SCAN's lattice from our DFT code, with the Γ point alone, a cutoff of 400 eV and the PAW files C, Hf_sv and O. The starting structure and the spin came from an earlier search over sites, shapes and spins, in r²SCAN and HSE06 in our DFT code. HSE06 relaxed it at that spin, aiming at forces under 0.05 eV/Å. Each method was then made self-consistent at that one structure and spin, from HSE06's orbitals. The contact term includes VASP's perturbative term for the core's polarisation at C and O, which VASP finds with a GGA's potential in every method. It leaves out the frozen core's polarisation at Hf. No quadrupole coupling is given for Hf, as the field gradient there depends too much on the PAW file or on spin–orbit coupling. The calculation is scalar-relativistic, with no spin–orbit coupling, and so has no g shift and no orbital term. It has no vibrations either. Nuclear spins, moments and abundances are from EasySpin's table, after Stone (IAEA INDC(NDS)-0658 and 0650).", "lab_check": "For nuclei other than transition-metal guests' own, the method passed its check against 73 measured couplings of 45 centres: HSE06's median error in a coupling's size was 7%, with 65 within 30%. DD-PBE0's was 7%, r²SCAN's 10% and PBEsol's 19%. HSE06's median error in 16 measured quadrupole couplings' sizes was 8%, and 58 of 71 centres had the point group of their source's model. Signs weren't checked, and many of the measured values were read from abstracts or from others' tables. Another 8 measured centres have no finished calculation.", "known_error": "In tests in HSE06 on a few centres, the largest coupling of the atom with the most spin changed by up to 7% in a cell twice as large (5 centres, in SiC, AlN, Si₃N₄ and HfO₂), by up to 3% with a higher cutoff and finer grids (9 centres), and by under 1% when relaxed further (10). In the first two of those tests, weaker couplings changed by up to 11% and 6%. All of those were at the Γ point. For five more centres in smaller cells of InGaZnO₄, In₂O₃ and ZnO, three of them at a mean-value point, the higher cutoff and finer grids changed none by over 4%. In narrower gaps the spin reaches further, and the errors are larger: for Se⁺ in Si, in PBEsol, 512 sites on a mesh changed the nearest Si's coupling by about 20%, and a weaker one by over a factor of two. Each PAW file was tested on a few small radicals or free ions, against all-electron X2C in PySCF in the same functional, with the coupling's operator by our own code. Each isotope below has VASP's error in a for the worst test with s-like spin, and for the worst with pure p or d spin, whose a comes from polarisation alone, where there was such a test. Those errors are percentages of the all-electron HSE06 value, and a positive one lies on the side away from zero. With p or d spin, much of r²SCAN's and PBEsol's difference from HSE06 in a is this error in the core's treatment, so b and the atoms' spins compare the functionals more fairly. The field gradients weren't tested in that way. Quadrupole couplings of B, Zn, Ga, Ge and In may be somewhat off. Searching 61 defects again, with three times the random moves, found a lower state at 7 of their 183 stable charges (4%).", "definitions": "Couplings are for H = S·A·I, with the state's whole spin S, and include the sign of the isotope's magnetic moment. The isotropic part a is the contact term. The axial part b is half of the dipolar principal value of largest size, so an axial tensor has a + 2b along its axis and a − b across it. At g = 2, 28.0 MHz splits a line by 1 mT. Vzz is the electric field gradient's principal value of largest size, and η is |Vxx − Vyy|/|Vzz|. In the methods other than HSE06, b and Vzz are from the principal values whose axes lie nearest to HSE06's. An atom's spin is the net spin, in electrons, of all the space that is nearer to it than to any other atom, so a vacancy's is shared among its neighbours. The parts by angular momentum are those within its PAW sphere, which misses much of a diffuse orbital and can take in some of a neighbour's. Places are in Å from the defect's middle. They and the axes are in the Cartesian frame of the primitive cell below. A small v is a vacancy.", "notes": ["In the search for starts this host's cell held electrons even around isovalent Zr, so a weakly held electron may be partly the host's own."], "structure_in_HSE06": {"in_words": "One C lies between the sites, with 1 O at 1.40 Å and 3 Hf at 2.20 to 2.50 Å. A 3-fold site of O is empty, 1.27 Å from the C. A 4-fold site of O is empty, 1.79 Å from the C. The two empty sites are 2.82 Å apart.", "atoms_as_element_x_y_z_spin": ["C -0.33 -0.27 0.07 0.66", "O -1.70 -0.55 0.18 0.11", "Hf 1.47 0.49 1.08 0.06", "Hf -1.59 0.46 -1.74 0.02", "Hf 1.07 -2.25 -1.70 0.03", "Hf -1.26 -2.36 1.09 0.00", "O 0.40 3.66 0.23 0.00", "Hf 1.10 2.93 -1.60 0.00", "O -0.15 -3.40 -0.31 0.01", "O 0.00 1.50 -2.70 0.00", "Hf -1.38 3.03 1.16 0.00", "O -0.04 1.55 2.13 0.03", "O -2.67 1.78 -0.30 0.00", "O 2.32 1.80 -0.31 0.00", "O 3.00 -0.60 0.21 0.01", "O -0.68 -1.22 -2.39 0.04", "O 2.40 -3.17 -0.33 0.00", "O -0.68 -1.22 2.78 0.00"]}, "spin_on_all_atoms_by_element": {"HSE06": {"C": 0.66, "Hf": 0.11, "O": 0.23}, "DD-PBE0": {"C": 0.65, "Hf": 0.12, "O": 0.23}, "r²SCAN": {"C": 0.65, "Hf": 0.11, "O": 0.23}, "PBEsol": {"C": 0.6, "Hf": 0.14, "O": 0.26}}, "isotopes": {"¹³C": {"I": "1/2", "γ/2π_MHz/T": 10.708, "natural_abundance_percent": 1.07, "tests_on_radicals": {"with s-like spin": {"all_electron_a_in_HSE06_MHz": 288, "VASP's_error_percent": {"HSE06": 1, "r²SCAN": 9, "PBEsol": 5}}, "with pure p spin": {"all_electron_a_in_HSE06_MHz": 83.2, "VASP's_error_percent": {"HSE06": 5, "r²SCAN": 40, "PBEsol": 19}}, "VASP's_error_in_b_in_HSE06_percent": 3}}, "¹⁷⁷Hf": {"I": "7/2", "γ/2π_MHz/T": 1.728, "Q_barn": 3.37, "natural_abundance_percent": 18.6, "tests_on_radicals": {"with pure d spin": "none", "with s-like spin": {"all_electron_a_in_HSE06_MHz": 511, "VASP's_error_percent": {"HSE06": 10, "r²SCAN": 10, "PBEsol": 12}}, "VASP's_error_in_b_in_HSE06_percent": -7}}, "¹⁷O": {"I": "5/2", "γ/2π_MHz/T": -5.774, "Q_barn": -0.0256, "natural_abundance_percent": 0.038, "tests_on_radicals": {"with s-like spin": {"all_electron_a_in_HSE06_MHz": -275, "VASP's_error_percent": {"HSE06": 3, "r²SCAN": 15, "PBEsol": 6}}, "with pure p spin": {"all_electron_a_in_HSE06_MHz": -58.8, "VASP's_error_percent": {"HSE06": 5, "r²SCAN": 69, "PBEsol": 19}}, "VASP's_error_in_b_in_HSE06_percent": 2}}}, "about_the_shells": "No symmetry was imposed on the runs. The approximate point group has those of the crystal's operations that keep the nearby atoms within 0.07 Å (0.2 Å in a flexible network, if its bonds match), and the main spins and their couplings within 15%, in HSE06 or on a mesh if one was run. Spins and tensors are averaged over it, since the supercell and its k-point often have less symmetry than the defect. Where they split like nuclei by more than that, the group found is too low. A shell is the nuclei of one element that lie about as far from the defect's middle and whose principal values match within about 5% of the largest, by symmetry or by chance. Its values are their mean, and its place, neighbours and axis are those of one of them. Only the defect's own atoms, those with the most spin and the most strongly coupled are given, and none that lies nearly as close to the defect's image in the next cell. The values are for one frozen structure, whose spin can be gathered on fewer atoms than ESR finds. A real centre that hops or tunnels between like distortions shows their average, and one on another of the host's sites may differ.", "approximate_point_group": "C1", "shells": [{"nucleus": "¹³C", "count": 1, "role": "the defect's own and the one with the most spin in HSE06", "place_Å": "-0.33 -0.27 0.07", "neighbours": "1 O at 1.40 Å and 3 Hf at 2.20 to 2.50 Å", "spin_on_each_atom": {"HSE06": 0.657, "DD-PBE0": 0.651, "r²SCAN": 0.654, "PBEsol": 0.601}, "spin_in_its_sphere_in_HSE06": {"s": 0.02, "p": 0.333}, "isotropic_a_MHz": {"HSE06": 59.7, "DD-PBE0": 57.1, "r²SCAN": 122, "PBEsol": 45.8}, "core's_part_of_a_in_HSE06_MHz": -71.8, "axial_b_MHz": {"HSE06": 61.8, "DD-PBE0": 61.5, "r²SCAN": 64.2, "PBEsol": 55.6}, "principal_values_in_HSE06_MHz": [183, -5.89, 1.66], "axis_of_b_in_HSE06": "0.00 0.52 0.85"}, {"nucleus": "¹⁷⁷Hf", "count": 1, "place_Å": "1.47 0.49 1.08", "from_the_nearest_atom_with_the_most_spin_Å": 2.2, "neighbours": "5 O at 2.05 to 2.13 Å and 1 C at 2.20 Å", "spin_on_each_atom": {"HSE06": 0.058, "DD-PBE0": 0.058, "r²SCAN": 0.056, "PBEsol": 0.064}, "spin_in_its_sphere_in_HSE06": {"s": 0.002, "p": 0.003, "d": 0.052}, "isotropic_a_MHz": {"HSE06": 53.4, "DD-PBE0": 53.6, "r²SCAN": 42.2, "PBEsol": 50.4}, "axial_b_MHz": {"HSE06": 6.96, "DD-PBE0": 7.02, "r²SCAN": 6.46, "PBEsol": 6.99}, "principal_values_in_HSE06_MHz": [67.3, 47.5, 45.3], "axis_of_b_in_HSE06": "0.97 0.18 0.16"}, {"nucleus": "¹⁷O", "count": 1, "place_Å": "-1.70 -0.55 0.18", "from_the_nearest_atom_with_the_most_spin_Å": 1.4, "neighbours": "1 C at 1.40 Å and 3 Hf at 2.07 to 2.61 Å", "spin_on_each_atom": {"HSE06": 0.105, "DD-PBE0": 0.106, "r²SCAN": 0.103, "PBEsol": 0.11}, "spin_in_its_sphere_in_HSE06": {"s": 0.002, "p": 0.076}, "isotropic_a_MHz": {"HSE06": -12.3, "DD-PBE0": -11.3, "r²SCAN": -22.6, "PBEsol": -4.59}, "core's_part_of_a_in_HSE06_MHz": 14.3, "axial_b_MHz": {"HSE06": -18.3, "DD-PBE0": -18.3, "r²SCAN": -16.9, "PBEsol": -18.0}, "principal_values_in_HSE06_MHz": [-48.9, 6.84, 5.08], "axis_of_b_in_HSE06": "-0.18 0.52 0.83", "quadrupole_coupling_eQVzz/h_MHz": {"HSE06": -7.1, "DD-PBE0": -7.06, "r²SCAN": -7.1, "PBEsol": -6.5}, "η_in_HSE06": 0.25}, {"nucleus": "¹⁷O", "count": 1, "place_Å": "-0.68 -1.22 -2.39", "from_the_nearest_atom_with_the_most_spin_Å": 2.66, "neighbours": "3 Hf at 2.03 to 2.14 Å", "spin_on_each_atom": {"HSE06": 0.038, "DD-PBE0": 0.038, "r²SCAN": 0.039, "PBEsol": 0.042}, "spin_in_its_sphere_in_HSE06": {"s": 0.002, "p": 0.024}, "isotropic_a_MHz": {"HSE06": -16.2, "DD-PBE0": -15.7, "r²SCAN": -18.6, "PBEsol": -12.8}, "core's_part_of_a_in_HSE06_MHz": 3.94, "axial_b_MHz": {"HSE06": -5.33, "DD-PBE0": -5.37, "r²SCAN": -5.6, "PBEsol": -5.56}, "principal_values_in_HSE06_MHz": [-26.8, -10.9, -10.7], "axis_of_b_in_HSE06": "0.43 0.34 0.84", "quadrupole_coupling_eQVzz/h_MHz": {"HSE06": 1.96, "DD-PBE0": 1.92, "r²SCAN": 1.81, "PBEsol": 1.71}, "η_in_HSE06": 0.4}, {"nucleus": "¹⁷O", "count": 1, "place_Å": "-0.04 1.55 2.13", "from_the_nearest_atom_with_the_most_spin_Å": 2.77, "neighbours": "4 Hf at 2.12 to 2.32 Å", "spin_on_each_atom": {"HSE06": 0.035, "DD-PBE0": 0.035, "r²SCAN": 0.036, "PBEsol": 0.039}, "spin_in_its_sphere_in_HSE06": {"s": 0.002, "p": 0.022}, "isotropic_a_MHz": {"HSE06": -14.3, "DD-PBE0": -14.1, "r²SCAN": -17.0, "PBEsol": -12.2}, "core's_part_of_a_in_HSE06_MHz": 3.6, "axial_b_MHz": {"HSE06": -4.86, "DD-PBE0": -4.92, "r²SCAN": -5.2, "PBEsol": -5.3}, "principal_values_in_HSE06_MHz": [-24.1, -9.52, -9.42], "axis_of_b_in_HSE06": "0.38 0.56 0.73", "quadrupole_coupling_eQVzz/h_MHz": {"HSE06": 0.89, "DD-PBE0": 0.91, "r²SCAN": 1.0, "PBEsol": 0.98}, "η_in_HSE06": 0.26}, {"nucleus": "¹⁷⁷Hf", "count": 1, "place_Å": "1.07 -2.25 -1.70", "from_the_nearest_atom_with_the_most_spin_Å": 2.99, "neighbours": "6 O at 2.02 to 2.18 Å", "spin_on_each_atom": {"HSE06": 0.031, "DD-PBE0": 0.031, "r²SCAN": 0.03, "PBEsol": 0.034}, "spin_in_its_sphere_in_HSE06": {"p": 0.001, "d": 0.014}, "isotropic_a_MHz": {"HSE06": 11.8, "DD-PBE0": 12.2, "r²SCAN": 11.4, "PBEsol": 15.9}, "axial_b_MHz": {"HSE06": 2.58, "DD-PBE0": 2.6, "r²SCAN": 2.53, "PBEsol": 2.68}, "principal_values_in_HSE06_MHz": [17.0, 9.39, 9.09], "axis_of_b_in_HSE06": "-0.13 0.59 0.80"}, {"nucleus": "¹⁷⁷Hf", "count": 1, "place_Å": "-1.26 -2.21 -4.14", "from_the_nearest_atom_with_the_most_spin_Å": 4.72, "neighbours": "7 O at 2.03 to 2.26 Å", "spin_on_each_atom": {"HSE06": 0.005, "DD-PBE0": 0.005, "r²SCAN": 0.005, "PBEsol": 0.006}, "spin_in_its_sphere_in_HSE06": {"d": 0.004}, "isotropic_a_MHz": {"HSE06": 13.5, "DD-PBE0": 13.9, "r²SCAN": 14.6, "PBEsol": 16.0}, "axial_b_MHz": {"HSE06": 0.76, "DD-PBE0": 0.78, "r²SCAN": 0.75, "PBEsol": 0.89}, "principal_values_in_HSE06_MHz": [15.1, 12.9, 12.7], "axis_of_b_in_HSE06": "0.20 0.53 0.83"}, {"nucleus": "¹⁷⁷Hf", "count": 1, "place_Å": "-1.59 0.46 -1.74", "from_the_nearest_atom_with_the_most_spin_Å": 2.32, "neighbours": "6 O at 2.03 to 2.22 Å and 1 C at 2.32 Å", "spin_on_each_atom": {"HSE06": 0.017, "DD-PBE0": 0.017, "r²SCAN": 0.016, "PBEsol": 0.02}, "spin_in_its_sphere_in_HSE06": {"p": 0.001, "d": 0.015}, "isotropic_a_MHz": {"HSE06": -11.9, "DD-PBE0": -11.7, "r²SCAN": -13.6, "PBEsol": -10.9}, "axial_b_MHz": {"HSE06": 2.22, "DD-PBE0": 2.23, "r²SCAN": 2.17, "PBEsol": 2.16}, "principal_values_in_HSE06_MHz": [-14.3, -14.0, -7.48], "axis_of_b_in_HSE06": "0.95 -0.06 0.31"}], "agreement_between_methods": {"about": "Each is against HSE06. The overlap is 1 − Σ|s − s′|/Σ(|s| + |s′|) over all atoms, and is 1 where their spins are the same. The counts and the mean are over the shells above that have a principal value of 5 MHz or more in HSE06, and the mean is of the changes' sizes, in the principal value whose axis lies nearest to that of HSE06's largest. DD-PBE0 has nearly HSE06's share of exact exchange in this host, so their agreement is little test.", "DD-PBE0": {"overlap_of_the_atoms'_spins": 0.99, "shells_with_the_same_sign_of_a": "8 of 8", "same_strongest_shell": true, "mean_change_in_the_largest_principal_value_percent": 2}, "r²SCAN": {"overlap_of_the_atoms'_spins": 0.99, "shells_with_the_same_sign_of_a": "8 of 8", "same_strongest_shell": true, "mean_change_in_the_largest_principal_value_percent": 14}, "PBEsol": {"overlap_of_the_atoms'_spins": 0.94, "shells_with_the_same_sign_of_a": "8 of 8", "same_strongest_shell": true, "mean_change_in_the_largest_principal_value_percent": 13}}, "host_crystal": {"space_group": "Pca2_1", "primitive_cell_Å": ["0.0000 5.0301 0.0000", "0.0000 0.0000 5.0588", "5.2461 0.0000 0.0000"], "supercell_matrix": [[-2, 1, -1], [1, -2, -1], [-1, -2, 1]], "nearest_image_Å": 12.4}, "run_times": ["a rough start in PBEsol or PBEsol+U, an HSE06 relaxation, and the couplings in HSE06 and then in the three other methods, in VASP (143 atoms): 9,651 s on 16 vCPUs (AMD EPYC)."]}